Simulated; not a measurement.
{"formula": "Sc4HfSb5", "space_group": "Immm", "property": "optical response and colour of a metal", "method": {"name": "r²SCAN+rVV10", "program": "dft", "known_error": "In our tests on 21 metals, its reflectance near 633 nm missed the measured one by 4 percentage points in the median, but by 19 to 28 in copper, TiN and AuAl₂, and in an earlier test by 38 in VN."}, "notes": ["The spectrum is that of independent particles, without local fields or spin–orbit coupling. The free electrons' damping isn't calculated, but taken as 0.1 eV. The transitions between bands are smeared by 0.1 eV, and their lifetimes, which would smooth peaks and dips, are left out.", "A reflectance is a flat surface's at normal incidence, and the colour is that of its mirror reflection in daylight. They and ε are means over polarisations. The film is free-standing and has that mean ε, and the sunlight is AM1.5G. The sphere is far smaller than the wavelength, and a value for a range is a mean over photon energy.", "The lowest plasmon is taken as the first energy at which ε₁ rises through zero with an ε₂ under 2, or under 5 if that zero is sharp. The strongest peak of energy loss can lie far higher. Over 8 eV ε₁ often grazes zero, so the plasmon can be many eV wide, and another zero could have counted. Its energy hasn't been tested against measurement."], "values": {"unscreened_plasma_energy_of_free_electrons_eV": 3.14, "least_unscreened_plasma_energy_over_polarisations_eV": 2.62, "polarisation_of_plasmon_and_onset": "along b", "lowest_plasmon_eV": 16.22, "interband_onset_eV": null, "reflectance_percent": {"450 nm": 44, "550 nm": 44, "633 nm": 43, "650 nm": 43}, "permittivity_at_633_nm": {"ε1": 9.8, "ε2": 15}, "interband_ε2": {"0.5 eV": 18, "0.75 eV": 11, "1 eV": 11, "1.25 eV": 11, "1.5 eV": 12, "2 eV": 15, "3 eV": 15, "5 eV": 7.6}, "colour_CIELAB": {"L*": 72, "a*": 0, "b*": 0, "C*": 0}, "sunlight_absorbed_by_an_opaque_piece_percent": 56, "daylight_through_a_10_nm_film_percent": 28, "width_of_hyperbolic_range_eV": 0.0, "absorption_of_a_small_sphere_in_water_um2_per_um3": {"400 to 700 nm": 12, "700 to 1350 nm": 5.8}, "mean_interband_ε2_from_800_to_2500_nm": 12}, "structure": {"cell": {"a": 4.121, "b": 5.83, "c": 20.666}, "sites": [["Sc", "4i", 0, 0, 0.1997], ["Sc", "4i", 0, 0, 0.3994], ["Hf", "2a", 0, 0, 0], ["Sb", "2d", 0.5, 0, 0.5], ["Sb", "4j", 0.5, 0, 0.099], ["Sb", "4j", 0.5, 0, 0.2999]], "relaxed_in": "r²SCAN+rVV10", "starting_structure": "a calculated one from the Alexandria database"}, "ground_state": {"method": "r²SCAN+rVV10", "program": "dft", "energy_above_hull_meV_per_atom": 19, "magnetic_order": "none"}, "notes_on_the_results": {"notes": ["The free electrons' plasma energy is 3.14 eV (3.3 along a, 3.4 along b and 2.6 along c). The plasmon is given for light polarised along b, where the crystal conducts best. That polarisation's ε₁ first rises through zero at 0.75 eV, but with an ε₂ of 13 that is too damped to count as a plasmon. The lowest zero that is sharp, or has little loss, is the plasmon at 16.22 eV.", "Up to 8 eV, the mean ε₂ of the transitions between bands has local peaks of 15 at 2.2 eV and 7.5 at 6.4 eV. For light polarised along b, the ε₂ of the transitions between bands is already over 1 at 0.3 eV, the lowest energy that is looked at, so no onset is given. A clear window, in which it stays under 1 just above the plasmon, is looked for only where the plasmon lies under 5 eV.", "The absorption of a small sphere of it in water has no strong, clear peak between 0.5 and 5 eV, but rises to 67 μm² per μm³ by 5 eV. The sphere's plasmon needs ε₁ near −3.5 and a small ε₂.", "From 6.15 eV to 6.29 eV, ε₁ is negative for one polarisation and positive for another, and that is the widest of several such stretches. But to count as hyperbolic it has to be larger in size than ε₂ in both, and no such range is 0.05 eV wide. Within that stretch it comes nearest at 6.22 eV, where ε is −0.27 + 7.0i along a, −0.39 + 7.9i along b and 0.40 + 7.3i along c."]}, "run_times": {"this_property": ["r²SCAN+rVV10 single point with independent-particle optics (10 atoms, 288 k-points, 144-point k-mesh for the optics, 168 bands, k·p interpolation between the k-points): 41 s on 16 vCPUs (AMD EPYC)."]}}